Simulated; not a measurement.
{"formula": "Mo5FeRh6", "space_group": "Immm", "property": "magnetic ground state among collinear orders", "method": {"name": "r²SCAN", "program": "dft", "known_error": "On metals of V to Ni other than oxides and halides in our tests, it told rightly whether a magnet has a net moment or is an antiferromagnet in 82 of 96, made strong magnets' net moments 14% too large on average, and gave moments to 13 of 22 that have no magnetic order. Its competing phases and elements may have used any of our builds. Put on one zero, their energies agreed within 0.13 meV per atom in nine of ten, but about one magnetic run in fifty ended in another state."}, "notes": ["The moments are spins alone, and a site's is that within a sphere whose radius is about 0.4 of its atom's shortest bond.", "A label such as Mo1 counts that element's sites, in the structure's order.", "r²SCAN puts the magnetic metals Cr, Fe and Co too low in energy beside many of their compounds, so one that has been made can seem unstable, most of all where that element is among its competing phases.", "Plain r²SCAN's moments in the antiferromagnetic metals that we tested were about right where the measured ones are large, but 1 to 2 μB too high where those are about 2 μB or less. Plain r²SCAN also gives moments, small or large, to many metals that have no magnetic order."], "caution": "Some of these results are doubtful; see the notes after them.", "values": {"magnetic_order": "antiferromagnetic", "kind_of_order_is_decided_in_this_method": true, "net_moment_μB_per_formula_unit": 0.0, "site_moments_μB": {"Mo1": [0.24, -0.24], "Mo2": [0.24, -0.24], "Mo3": [0.18, -0.18], "Fe": [3.04, -3.04], "Rh1": [0.07, -0.07]}, "list_of_orders": [{"order": "the ground state's order (spins opposed in none of the Fe–Fe pairs at 3.85 Å and all at 7.21 Å)", "energy_meV_per_magnetic_atom": -9.8}, {"order": "parallel spins", "energy_meV_per_magnetic_atom": 0}, {"order": "spins opposed in none of the Fe–Fe pairs at 3.85 Å and half at 7.21 Å", "energy_meV_per_magnetic_atom": 31}, {"order": "spins opposed in all of the Fe–Fe pairs at 3.85 Å and half at 7.21 Å", "energy_meV_per_magnetic_atom": 119}]}, "structure": {"cell": {"a": 3.855, "b": 7.689, "c": 11.556}, "sites": [["Mo", "2a", 0, 0, 0], ["Mo", "4i", 0, 0, 0.3318], ["Mo", "4j", 0.5, 0, 0.1659], ["Fe", "2d", 0.5, 0, 0.5], ["Rh", "4h", 0, 0.2452, 0.5], ["Rh", "8l", 0, 0.2511, 0.1669]], "relaxed_in": "r²SCAN", "starting_structure": "a calculated one from the Alexandria database"}, "ground_state": {"method": "r²SCAN", "program": "dft", "energy_above_hull_meV_per_atom": 49}, "notes_on_the_results": {"notes": ["By their coarse meshes of k-points, the list's energies can be several meV off.", "Spins are parallel out to 3.86 Å, and opposed in all of the Fe–Fe pairs at 7.20 Å and in none at 7.69 Å. The spins form alternating (001) layers, 5.8 Å apart.", "This is the lowest state found from five collinear starts. The list's distances and energies, per Fe, are from rougher runs with fewer k-points, on the structure relaxed from parallel spins. With the two compared states relaxed and with the full k-points, this state lies 6.4 meV per Fe below parallel spins. The list leaves out the state without moments, which lies at +1048."]}}